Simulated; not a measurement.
{"formula": "VP2H8Br6", "space_group": "I4/m", "property": "orbital make-up of the electronic states", "method": {"name": "r²SCAN+rVV10, with Löwdin's projections of the states", "program": "our DFT code", "known_error": "In our tests on 61 crystals, our DFT code and VASP agreed within 0.05 eV on a centre and 1 point on a share nine times in ten, but another choice of orbitals often changes a share by 10 to 60% of itself, and typically moves a centre by 0.1 eV, or by 0.3 for an early metal's d and 0.7 for a metal's p."}, "notes": ["Our DFT code projects the states on free atoms' orbitals, made orthogonal by Löwdin's method, and our own script averages over energy, so counts and shares are approximate.", "A shell's centre is the mean energy of the middle 80% of its filled states, over all its element's atoms, and its marks are the means around their 10% and 90% points. Its count includes its share of the bonds, so a formally empty shell has one too.", "Energies are from the valence-band top, and states are counted down to −12 eV, or −17 for V 3d, P 3p and Br 4p. A shell may have gaps between its marks, so its centre is a mean and needn't be a level. Weight in a distant band can pull a mark far out, and the centre too.", "The shares of the highest filled and the lowest empty state are means over any states that are degenerate with them. Those within 0.3 eV can differ, since a flatter band nearby can outweigh that state.", "The rest of the states lies in shells that aren't named, such as most elements' outer s, or in no orbital, as between the atoms. Most metals' empty p shells aren't projected on, so their neighbours' counts and shares take in part of that weight.", "These states are calculated without spin–orbit coupling, which would split Br 4p.", "The remaining notes are on the crystal's structure and ground state.", "Without a U, the gap in r²SCAN+rVV10 of a compound with moments on an open d shell can be several times too narrow.", "r²SCAN+rVV10 can choose the wrong magnetic order, or give one to a crystal that really has none."], "caution": "The crystal's structure or ground state is in some doubt; see the notes after the results.", "structure": {"cell": {"a": 7.821, "c": 9.716}, "sites": [["V", "2a", 0, 0, 0], ["P", "4d", 0, 0.5, 0.25], ["H", "16i", 0.095, 0.388, 0.3327], ["Br", "4e", 0, 0, 0.2476], ["Br", "8h", 0.1917, 0.2611, 0]], "relaxed_in": "r²SCAN+rVV10", "starting_structure": "a calculated one, made by putting other elements into a structure from the Materials Project or the Crystallography Open Database and relaxing it with the learned potential PET-OMat"}, "values": {"filled_shells": {"V 3d": {"electrons_per_atom": 3.5, "centre_eV": -2.33, "lower_mark_eV": -4.6, "upper_mark_eV": -0.1}, "P 3p": {"electrons_per_atom": 3.1, "centre_eV": -5.66, "lower_mark_eV": null, "upper_mark_eV": -4.3}, "H 1s": {"electrons_per_atom": 0.7, "centre_eV": -5.66, "lower_mark_eV": -5.9, "upper_mark_eV": -4.4}, "Br 4p": {"electrons_per_atom": 5.4, "centre_eV": -1.75, "lower_mark_eV": -3.3, "upper_mark_eV": -0.6}}, "shares_within_0.3_eV_of_the_valence_band_top_percent": {"V 3d": 59, "Br 4p": 38, "P 3p": 1, "H 1s": 1, "the rest": 1}, "shares_within_0.3_eV_of_the_conduction_band_bottom_percent": {"V 3d": 74, "Br 4p": 24, "the rest": 1}, "shares_of_the_highest_filled_state_percent": {"V 3d": 55, "Br 4p": 41, "P 3p": 1, "H 1s": 1, "the rest": 2}, "shares_of_the_lowest_empty_state_percent": {"V 3d": 77, "Br 4p": 21, "H 1s": 1, "the rest": 1}, "other_spins_edge_below_the_valence_band_top_eV": 0.3, "other_spins_edge_above_the_conduction_band_bottom_eV": 0.8, "top_and_bottom_have_opposite_spins": false}, "ground_state": {"method": "r²SCAN+rVV10", "program": "our DFT code", "energy_above_hull_meV_per_atom": 0, "magnetic_order": "ferromagnetic", "kind_of_order_is_decided_in_this_method": false}, "notes_on_the_results": {"notes": ["Part of P 3p lies far down, among the s bands, which pull its lower mark down to −5.9 eV, so that isn't given as a value.", "The remaining notes are on the crystal's structure and ground state.", "The magnetic order is undecided, since the lowest states are too close to rank with confidence. The spins lie 7.4 Å or more apart and hardly couple, so they would be paramagnetic at all but the lowest temperatures.", "The gap depends on the order: in r²SCAN+rVV10 and on the same k-points, another state, with opposed spins and no net moment, has a gap that is 0.07 eV wider."]}, "run_times": {"this_property": ["Our DFT code, r²SCAN+rVV10 single point with density of states (17 atoms, 6×6×6 k-mesh, 10×10×10 k-mesh for the density of states, spin-polarised): 64 s on 16 vCPUs (Intel Xeon)."]}}